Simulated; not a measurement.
{"formula": "MnF2", "space_group": "P4_2/mnm", "property": "the optical frequencies, with the atoms that move in each", "method": {"name": "lattice dynamics at Γ, starting from the crystal as relaxed in vdW-DF3-opt2", "program": "VASP 6.6.1", "run_in": "vdW-DF3-opt2", "as_run": ["VASP calculated the vibrations at Γ from displacements in vdW-DF3-opt2, for the relaxed crystal, in its magnetic order."], "in_general": "The harmonic frequencies at the zone centre of the primitive cell are calculated in the ground state's own method and magnetic order, for a metal or an insulator. They leave out the longitudinal shift, anharmonicity and the rest of the zone, so they can't show that a crystal is stable. Against 15 or more crystals' measurements, r²SCAN's and HSE06's highest frequency was typically 2 or 3% off, more if soft. Our DFT code gives the force constants, or VASP the forces on displaced atoms, from which our own scripts take them. The scripts impose the crystal's symmetry and the acoustic sum rule, and find the modes."}, "notes": ["VASP calculated the vibrations at Γ from displacements in vdW-DF3-opt2, for the relaxed crystal, in its magnetic order."], "values": {"lowest_optical_vibration_at_Γ_in_cm⁻¹": 49, "highest_vibration_at_Γ_without_the_longitudinal_shift_in_cm⁻¹": 453}, "structure": {"cell": {"a": 4.874, "c": 3.3}, "sites": [["Mn", "2a", 0, 0, 0], ["F", "4f", 0.3033, 0.3033, 0]], "relaxed_in": "vdW-DF3-opt2", "starting_structure": "a measured one from the Crystallography Open Database"}, "notes_on_the_results": {"notes": ["Optical vibrations at Γ in cm⁻¹, each with the element that has the largest share of its kinetic energy: 49 (100% F), 111 (78% Mn), 146 (×2, 75% F), 212 (100% F), 216 (×2, 100% F), 248 (×2, 98% Mn), 256 (59% F), 301 (78% F), 309 (100% F), 348 (×2, 82% F), 453 (100% F). In a polar crystal these are the transverse frequencies.", "Each element's frequency in cm⁻¹, if one of its atoms moved in every primitive cell, all in step, with the other atoms held, as a root mean square over sites and directions: Mn 196 and F 256. That leaves out the forces between an atom and its own copies, the nearest 3.3 Å away, so an atom that moved alone could be far faster. The root mean square of all the frequencies at Γ, with the three acoustic ones as zero, is 238 cm⁻¹."]}, "run_times": {"this_calculation": ["VASP, vdW-DF3-opt2 forces in one displaced cell for Γ phonons, 5 runs (6 atoms, 180 k-points, spin-polarised): 79 s to 2.7 min each on 16 vCPUs, summing to 9.4 min."]}}